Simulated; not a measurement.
{"material": "PdH on β-Ga₂O₃(010)", "family": "contacts to zinc oxide and gallium oxide", "design": {"semiconductor": "beta-Ga2O3", "face": "(010)", "contact": "PdH"}, "name": "PdH on β-Ga₂O₃(010)", "semiconductor": "beta-Ga2O3", "semiconductor_face": "(010)", "contact": "PdH", "contact_structure": "relaxed from COD 1539199", "contact_space_group": "Fm-3m", "spin": "none, so any magnetic order is left out", "terminating_element": null, "segregated_element": null, "method": "Periodic cells of alternating semiconductor and contact, each with two interfaces and its own orientation of the contact, which takes the strain. The learned potential PET-MAD chose each cell's endings and arrangement. The DFT code then relaxed all but the semiconductor's middle in r²SCAN (PAW, 480 eV). A barrier joins r²SCAN's Fermi level to the bulk's HSE06 band edges through the electrostatic potential in that middle. It and the interface energy are means of the cell's two interfaces. The interface energy is against the bulk semiconductor and the strained contact, whose strain energy is the learned potential's, at the chemical potentials given, which are in the middle of any range that is left free, and against the pure element for any added atoms. That with no reservoir has each cell at the potentials that favour it least, of those that the two crystals allow. A relaxation has settled once its forces are under 0.12 eV/Å and the next step promises under 0.03 eV, or once they are under 0.35 eV/Å and two steps have gained under 0.03 eV.", "check_against_measurements": {"summary": "This method failed its comparison with measurements on such contacts. Against published electron barriers of 28 contacts on ZnO and β-Ga₂O₃, it was 0.57 eV off (root mean square), and 0.28 eV too low on average. The difference between two contacts was 0.75 eV off, which is worse than the 0.25 eV of predicting none, as it makes barriers vary with the metal far more than measured ones do. Compounds and interface energies are unchecked. That comparison came before the search was made to favour stoichiometric faces, and a rerun of most of its cases was still worse than predicting none. The calculated gaps of ZnO and β-Ga₂O₃ are only 2.50 and 4.19 eV, against a measured 3.35 (as quoted in Allen's thesis, University of Canterbury, 2008) and 4.88 (as quoted by Mock et al., Physical Review B 96, 245205, 2017), so hole barriers are probably too low. So these values are this method's, and aren't known to be a real contact's.", "properties": {}}, "notes": ["every interface is clean and at 0 K; the search lets the outer 3 to 4 Å of each crystal mix, which for a reactive metal can take up most or all of the contact, as that may be only 11 Å thick", "the search is short and can miss the lowest arrangement, and the barriers have no image lowering or band bending", "the k-mesh is shifted to leave out the zone's centre, so states at a band's very edge aren't sampled; a negative barrier means that the Fermi level lies in the band, and its size is rough", "in choosing the cells, any more or less O than a stoichiometric face has was priced at whichever end of the semiconductor's range of chemical potentials favours it least"], "caution": "Some of these results are doubtful; see the notes after them.", "electron_barrier_eV": 1.37, "hole_barrier_eV": 2.81, "hse06_band_gap_eV": 4.19, "interface_energy_J_per_m2": 1.52, "interface_energy_with_no_reservoir_J_per_m2": 1.53, "values_are": "means over the cells", "cells_without_a_result": 0, "barrier_standard_error_eV": 0.19, "barrier_standard_error_is": "from the 0.27 eV by which such a contact's cells usually scatter", "chemical_potentials_against_the_elements_eV": {"Ga": -2.61, "O": -1.74, "Pd": -0.07, "H": -0.07}, "cells": [{"contact_face": "(100)", "contact_strains_percent": [2.6, 0.1], "area_angstrom2": 69.1, "formula": "H56Ga60O90Pd56", "electron_barrier_eV": 1.44, "hole_barrier_eV": 2.75, "interface_energy_J_per_m2": 1.46, "rough_electron_barriers_at_the_semiconductors_upper_and_lower_faces_from_the_field_in_its_middle_eV": [1.75, 1.13], "k_mesh": [6, 2, 1], "largest_force_eV_per_angstrom": 0.081, "relaxation_settled": true, "thickest_mixed_layer_angstrom": 1.0, "contact_atoms": 112, "contact_atoms_over_3.6_angstrom_from_the_semiconductors": 78, "structure_from_the_learned_potential": {"lattice_angstrom": [[5.808, 0.0, 0.0], [2.884, 11.902, 0.0], [-0.195, -0.058, 37.946]], "species": ["H", "H", "H", "H", "Pd", "Pd", "Pd", "Pd", "Pd", "Pd", "Pd", "Pd", "H", "H", "H", "H", "H", "H", "H", "H", "H", "Pd", "Pd", "Pd", "H", "Pd", "Pd", "Pd", "Pd", "H", "Pd", "Ga", "Ga", "O", "O", "O", "O", "Ga", "Ga", "O", "O", "H", "H", "O", "Ga", "Ga", "O", "Ga", "Ga", "O", "O", "O", "O", "Ga", "Ga", "O", "O", "O", "O", "O", "O", "Ga", "Ga", "Ga", "Ga", "Ga", "Ga", "O", "O", "O", "O", "O", "O", "Ga", "Ga", "Ga", "Ga", "O", "O", "O", "O", "O", "O", "Ga", "Ga", "Ga", "Ga", "O", "O", "O", "O", "O", "O", "Ga", "Ga", "Ga", "Ga", "O", "O", "O", "O", "O", "O", "Ga", "Ga", "Ga", "Ga", "O", "O", "O", "O", "O", "O", "Ga", "Ga", "Ga", "Ga", "O", "O", "O", "O", "O", "O", "Ga", "Ga", "Ga", "Ga", "O", "O", "O", "O", "O", "O", "Ga", "Ga", "Ga", "Ga", "O", "O", "O", "O", "O", "O", "Ga", "Ga", "Ga", "Ga", "O", "O", "O", "O", "O", "O", "Ga", "Ga", "O", "O", "O", "O", "O", "O", "Ga", "Ga", "O", "O", "O", "O", "Ga", "Ga", "Ga", "O", "O", "Ga", "H", "Ga", "O", "Ga", "O", "O", "O", "O", "O", "Ga", "Ga", "Pd", "Pd", "Pd", "Pd", "Pd", "Pd", "Pd", "H", "H", "H", "Pd", "H", "H", "H", "H", "H", "H", "H", "H", "Pd", "Pd", "Pd", "Pd", "Pd", "Pd", "Pd", "Pd", "H", "H", "H", "Pd", "Pd", "Pd", "Pd", "Pd", "Pd", "Pd", "Pd", "H", "H", "H", "H", "H", "H", "H", "H", "Pd", "Pd", "Pd", "Pd", "Pd", "Pd", "Pd", "Pd", "H", "H", "H", "H", "H", "H", "H", "H", "Pd", "Pd", "Pd", "Pd", "Pd", "Pd", "Pd", "Pd", "H", "H", "H", "H", "H", "H", "H", "H"], "cartesian_positions_angstrom": [[4.346, 6.363, -15.144], [7.279, 9.329, -15.181], [1.455, 3.102, -15.13], [7.325, 6.25, -15.061], [2.901, 10.45, -15.015], [2.866, 1.502, -14.98], [5.773, 1.502, -14.96], [5.801, 10.452, -14.948], [5.784, 4.441, -14.894], [5.816, 7.462, -14.926], [2.845, 4.437, -14.852], [2.897, 7.445, -14.853], [4.282, 3.096, -14.539], [4.32, 11.64, -14.48], [4.279, 0.32, -14.488], [4.852, 9.038, -14.314], [2.976, 8.145, -13.203], [5.543, 4.497, -13.128], [2.841, 4.9, -12.98], [5.663, 7.209, -12.811], [2.712, 10.639, -12.837], [7.394, 9.264, -12.878], [4.25, 11.635, -12.832], [4.27, 0.238, -12.827], [5.711, 1.748, -12.783], [4.355, 3.059, -12.824], [1.445, 2.638, -12.844], [7.18, 6.0, -12.827], [4.572, 8.784, -12.699], [3.016, 1.702, -12.747], [4.321, 5.938, -12.756], [2.756, 6.878, -10.869], [5.94, 5.027, -10.84], [1.466, 0.043, -10.683], [7.182, 11.835, -10.667], [1.563, 3.803, -10.519], [7.136, 8.1, -10.5], [1.417, 1.877, -10.464], [7.279, 10.01, -10.455], [4.193, 8.139, -10.406], [4.507, 3.774, -10.404], [5.043, 3.125, -9.874], [3.653, 8.786, -9.875], [2.856, 5.971, -9.224], [4.316, 0.937, -9.165], [4.375, 10.962, -9.166], [5.841, 5.939, -9.209], [2.948, 4.069, -9.127], [5.75, 7.838, -9.11], [5.877, 1.939, -9.097], [2.817, 9.957, -9.087], [2.789, 2.023, -9.089], [5.9, 9.877, -9.077], [2.911, 6.995, -7.666], [5.779, 4.9, -7.66], [4.163, 4.025, -7.612], [4.524, 7.874, -7.61], [4.378, 11.895, -7.585], [4.32, 0.007, -7.583], [1.546, 3.883, -7.619], [7.146, 8.014, -7.607], [1.34, 1.914, -7.53], [7.351, 9.986, -7.524], [4.355, 10.824, -6.074], [4.338, 1.079, -6.073], [2.985, 4.089, -6.061], [5.706, 7.812, -6.059], [2.759, 9.924, -6.06], [5.934, 1.979, -6.063], [5.93, 9.826, -6.085], [2.761, 2.076, -6.088], [2.844, 6.011, -6.105], [5.851, 5.889, -6.105], [5.802, 4.873, -4.557], [2.89, 7.029, -4.557], [7.328, 10.013, -4.557], [1.364, 1.888, -4.557], [4.192, 3.996, -4.557], [4.5, 7.906, -4.557], [1.58, 3.888, -4.557], [7.111, 8.013, -4.557], [4.309, 0.045, -4.557], [4.382, 11.857, -4.557], [4.339, 10.824, -3.038], [4.352, 1.078, -3.038], [2.982, 4.062, -3.038], [5.709, 7.839, -3.038], [2.729, 9.947, -3.038], [5.962, 1.955, -3.038], [5.926, 9.839, -3.038], [2.766, 2.062, -3.038], [2.847, 5.996, -3.038], [5.844, 5.906, -3.038], [5.802, 4.873, -1.519], [2.89, 7.029, -1.519], [7.328, 10.013, -1.519], [1.364, 1.888, -1.519], [4.192, 3.996, -1.519], [4.5, 7.906, -1.519], [1.58, 3.888, -1.519], [7.111, 8.013, -1.519], [4.309, 0.045, -1.519], [4.382, 11.857, -1.519], [4.339, 10.824, 0.0], [4.352, 1.078, 0.0], [2.982, 4.062, 0.0], [5.709, 7.839, 0.0], [2.729, 9.947, 0.0], [5.962, 1.955, 0.0], [5.926, 9.839, 0.0], [2.766, 2.062, 0.0], [2.847, 5.996, 0.0], [5.844, 5.906, 0.0], [5.802, 4.873, 1.519], [2.89, 7.029, 1.519], [7.328, 10.013, 1.519], [1.364, 1.888, 1.519], [4.192, 3.996, 1.519], [4.5, 7.906, 1.519], [1.58, 3.888, 1.519], [7.111, 8.013, 1.519], [4.309, 0.045, 1.519], [4.382, 11.857, 1.519], [4.339, 10.824, 3.038], [4.352, 1.078, 3.038], [2.982, 4.062, 3.038], [5.709, 7.839, 3.038], [2.729, 9.947, 3.038], [5.962, 1.955, 3.038], [5.926, 9.839, 3.038], [2.766, 2.062, 3.038], [2.847, 5.996, 3.038], [5.844, 5.906, 3.038], [5.802, 4.873, 4.557], [2.89, 7.029, 4.557], [7.328, 10.013, 4.557], [1.364, 1.888, 4.557], [4.192, 3.996, 4.557], [4.5, 7.906, 4.557], [1.58, 3.888, 4.557], [7.111, 8.013, 4.557], [4.309, 0.045, 4.557], [4.382, 11.857, 4.557], [4.354, 10.821, 6.073], [4.343, 1.07, 6.085], [2.99, 4.09, 6.091], [5.701, 7.809, 6.068], [2.754, 9.927, 6.062], [5.933, 1.975, 6.04], [5.928, 9.819, 6.082], [2.773, 2.076, 6.075], [2.848, 6.016, 6.102], [5.856, 5.894, 6.103], [1.353, 1.931, 7.501], [7.342, 10.0, 7.524], [1.578, 3.891, 7.594], [4.396, 11.898, 7.567], [7.136, 8.023, 7.631], [4.509, 7.874, 7.611], [4.189, 4.04, 7.634], [4.314, 0.015, 7.606], [5.817, 4.882, 7.651], [2.897, 6.988, 7.665], [5.92, 1.931, 9.001], [2.812, 2.06, 9.078], [5.871, 9.883, 9.087], [2.814, 9.964, 9.09], [5.713, 7.834, 9.123], [4.358, 11.0, 9.161], [4.346, 1.023, 9.172], [5.812, 5.927, 9.207], [2.812, 5.955, 9.212], [3.082, 4.046, 9.227], [3.629, 8.779, 9.876], [1.37, 1.907, 10.379], [4.147, 8.12, 10.414], [7.257, 10.056, 10.418], [7.095, 8.123, 10.528], [1.54, 3.777, 10.539], [4.351, 3.863, 10.662], [7.263, 11.879, 10.664], [1.532, 0.102, 10.671], [5.855, 4.9, 10.767], [2.684, 6.868, 10.821], [4.118, 5.969, 12.764], [7.05, 5.913, 12.763], [4.18, 3.012, 12.777], [7.153, 9.194, 12.796], [4.234, 8.904, 12.771], [3.906, 0.126, 12.791], [3.893, 11.704, 12.805], [5.614, 7.018, 12.882], [2.854, 10.238, 12.699], [2.84, 1.688, 12.776], [1.312, 2.753, 12.854], [5.787, 10.347, 12.916], [2.699, 4.817, 13.025], [5.992, 1.373, 13.03], [3.132, 7.474, 13.109], [5.701, 3.909, 13.157], [4.129, 2.656, 14.436], [3.791, 0.075, 14.461], [4.125, 9.258, 14.455], [5.655, 7.472, 14.775], [2.694, 4.483, 14.842], [5.606, 4.496, 14.835], [2.703, 7.49, 14.842], [5.586, 10.411, 14.875], [5.565, 1.467, 14.858], [2.703, 10.424, 14.921], [2.66, 1.506, 14.918], [7.025, 8.661, 15.011], [7.051, 5.622, 15.06], [4.158, 5.65, 15.079], [1.227, 3.003, 16.869], [4.142, 3.019, 16.889], [4.167, 6.007, 16.854], [4.17, 8.936, 16.914], [1.23, 0.023, 16.903], [7.06, 5.994, 16.854], [7.058, 8.935, 16.882], [4.14, 0.032, 16.903], [2.688, 1.154, 16.709], [5.6, 1.142, 16.679], [5.58, 4.114, 17.034], [5.607, 7.169, 17.042], [5.576, 10.138, 16.825], [2.681, 4.096, 16.932], [2.715, 7.175, 16.821], [2.742, 10.124, 16.718], [2.689, 4.501, 18.901], [5.603, 4.504, 18.914], [5.626, 7.454, 18.912], [5.596, 10.441, 18.884], [2.672, 1.533, 18.915], [2.703, 7.452, 18.926], [2.679, 10.433, 18.896], [5.589, 1.536, 18.916], [4.132, 2.62, 19.064], [1.233, 2.619, 18.756], [7.059, 5.605, 19.116], [7.057, 8.638, 19.01], [7.054, 11.571, 19.001], [4.135, 5.584, 19.087], [4.184, 8.627, 18.975], [4.132, 11.58, 18.941], [4.144, 5.955, 20.988], [7.063, 5.958, 21.001], [7.058, 8.942, 20.951], [4.137, 0.024, 20.895], [4.128, 3.006, 20.945], [4.163, 8.913, 20.909], [1.236, -0.019, 20.899], [1.228, 2.982, 20.991], [5.566, 4.098, 21.114], [2.697, 4.079, 21.239], [2.728, 7.135, 20.754], [2.822, 10.149, 21.143], [5.602, 1.09, 21.231], [5.618, 7.137, 21.165], [5.547, 10.06, 21.138], [2.688, 1.102, 21.178]]}, "structure_relaxed_in_r2scan": {"lattice_angstrom": [[5.808, 0.0, 0.0], [2.884, 11.902, 0.0], [-0.213, -0.052, 37.868]], "species": ["H", "H", "H", "H", "Pd", "Pd", "Pd", "Pd", "Pd", "Pd", "Pd", "Pd", "H", "H", "H", "H", "H", "H", "H", "H", "H", "Pd", "Pd", "Pd", "H", "Pd", "Pd", "Pd", "Pd", "H", "Pd", "Ga", "Ga", "O", "O", "O", "O", "Ga", "Ga", "O", "O", "H", "H", "O", "Ga", "Ga", "O", "Ga", "Ga", "O", "O", "O", "O", "Ga", "Ga", "O", "O", "O", "O", "O", "O", "Ga", "Ga", "Ga", "Ga", "Ga", "Ga", "O", "O", "O", "O", "O", "O", "Ga", "Ga", "Ga", "Ga", "O", "O", "O", "O", "O", "O", "Ga", "Ga", "Ga", "Ga", "O", "O", "O", "O", "O", "O", "Ga", "Ga", "Ga", "Ga", "O", "O", "O", "O", "O", "O", "Ga", "Ga", "Ga", "Ga", "O", "O", "O", "O", "O", "O", "Ga", "Ga", "Ga", "Ga", "O", "O", "O", "O", "O", "O", "Ga", "Ga", "Ga", "Ga", "O", "O", "O", "O", "O", "O", "Ga", "Ga", "Ga", "Ga", "O", "O", "O", "O", "O", "O", "Ga", "Ga", "Ga", "Ga", "O", "O", "O", "O", "O", "O", "Ga", "Ga", "O", "O", "O", "O", "O", "O", "Ga", "Ga", "O", "O", "O", "O", "Ga", "Ga", "Ga", "O", "O", "Ga", "H", "Ga", "O", "Ga", "O", "O", "O", "O", "O", "Ga", "Ga", "Pd", "Pd", "Pd", "Pd", "Pd", "Pd", "Pd", "H", "H", "H", "Pd", "H", "H", "H", "H", "H", "H", "H", "H", "Pd", "Pd", "Pd", "Pd", "Pd", "Pd", "Pd", "Pd", "H", "H", "H", "Pd", "Pd", "Pd", "Pd", "Pd", "Pd", "Pd", "Pd", "H", "H", "H", "H", "H", "H", "H", "H", "Pd", "Pd", "Pd", "Pd", "Pd", "Pd", "Pd", "Pd", "H", "H", "H", "H", "H", "H", "H", "H", "Pd", "Pd", "Pd", "Pd", "Pd", "Pd", "Pd", "Pd", "H", "H", "H", "H", "H", "H", "H", "H"], "cartesian_positions_angstrom": [[4.396, 6.326, -15.109], [7.244, 9.382, -15.175], [1.404, 3.314, -15.074], [7.333, 6.373, -14.888], [2.895, 10.449, -14.989], [2.874, 1.504, -14.948], [5.79, 1.498, -14.912], [5.807, 10.46, -14.935], [5.82, 4.469, -14.891], [5.863, 7.463, -14.866], [2.893, 4.47, -14.869], [2.963, 7.469, -14.861], [4.061, 2.959, -14.555], [4.312, 11.608, -14.467], [4.27, 0.344, -14.493], [4.862, 9.094, -14.326], [3.023, 8.151, -13.188], [5.519, 4.431, -13.153], [2.939, 4.813, -12.95], [5.739, 7.179, -12.892], [2.683, 10.672, -12.862], [7.421, 9.219, -12.869], [4.233, 11.627, -12.812], [4.235, 0.227, -12.822], [5.712, 1.752, -12.878], [4.33, 3.055, -12.85], [1.446, 2.67, -12.841], [7.256, 5.95, -12.812], [4.595, 8.798, -12.71], [2.96, 1.615, -12.782], [4.376, 5.935, -12.755], [2.768, 6.868, -10.88], [5.93, 5.038, -10.849], [1.472, 0.053, -10.667], [7.187, 11.829, -10.66], [1.542, 3.805, -10.485], [7.143, 8.096, -10.489], [1.41, 1.881, -10.467], [7.273, 10.008, -10.469], [4.206, 8.138, -10.395], [4.496, 3.772, -10.392], [5.032, 3.126, -9.864], [3.66, 8.782, -9.872], [2.861, 5.968, -9.215], [4.312, 0.935, -9.166], [4.372, 10.96, -9.164], [5.836, 5.943, -9.199], [2.949, 4.066, -9.135], [5.746, 7.841, -9.12], [5.877, 1.929, -9.078], [2.81, 9.962, -9.076], [2.784, 2.023, -9.068], [5.902, 9.874, -9.059], [2.91, 6.988, -7.668], [5.78, 4.909, -7.66], [4.165, 4.033, -7.604], [4.522, 7.869, -7.6], [4.376, 11.896, -7.579], [4.314, 0.005, -7.577], [1.547, 3.889, -7.594], [7.143, 8.011, -7.59], [1.339, 1.916, -7.538], [7.352, 9.985, -7.536], [4.355, 10.826, -6.08], [4.337, 1.076, -6.08], [2.982, 4.085, -6.074], [5.709, 7.817, -6.072], [2.754, 9.937, -6.053], [5.938, 1.966, -6.054], [5.932, 9.83, -6.07], [2.759, 2.072, -6.072], [2.843, 6.009, -6.097], [5.847, 5.892, -6.095], [5.802, 4.873, -4.557], [2.89, 7.029, -4.557], [7.328, 10.013, -4.557], [1.364, 1.888, -4.557], [4.192, 3.996, -4.557], [4.5, 7.906, -4.557], [1.58, 3.888, -4.557], [7.111, 8.013, -4.557], [4.309, 0.045, -4.557], [4.382, 11.857, -4.557], [4.339, 10.824, -3.038], [4.352, 1.078, -3.038], [2.982, 4.062, -3.038], [5.709, 7.839, -3.038], [2.729, 9.947, -3.038], [5.962, 1.955, -3.038], [5.926, 9.839, -3.038], [2.766, 2.062, -3.038], [2.847, 5.996, -3.038], [5.844, 5.906, -3.038], [5.802, 4.873, -1.519], [2.89, 7.029, -1.519], [7.328, 10.013, -1.519], [1.364, 1.888, -1.519], [4.192, 3.996, -1.519], [4.5, 7.906, -1.519], [1.58, 3.888, -1.519], [7.111, 8.013, -1.519], [4.309, 0.045, -1.519], [4.382, 11.857, -1.519], [4.339, 10.824, 0.0], [4.352, 1.078, 0.0], [2.982, 4.062, 0.0], [5.709, 7.839, 0.0], [2.729, 9.947, 0.0], [5.962, 1.955, 0.0], [5.926, 9.839, 0.0], [2.766, 2.062, 0.0], [2.847, 5.996, 0.0], [5.844, 5.906, 0.0], [5.802, 4.873, 1.519], [2.89, 7.029, 1.519], [7.328, 10.013, 1.519], [1.364, 1.888, 1.519], [4.192, 3.996, 1.519], [4.5, 7.906, 1.519], [1.58, 3.888, 1.519], [7.111, 8.013, 1.519], [4.309, 0.045, 1.519], [4.382, 11.857, 1.519], [4.339, 10.824, 3.038], [4.352, 1.078, 3.038], [2.982, 4.062, 3.038], [5.709, 7.839, 3.038], [2.729, 9.947, 3.038], [5.962, 1.955, 3.038], [5.926, 9.839, 3.038], [2.766, 2.062, 3.038], [2.847, 5.996, 3.038], [5.844, 5.906, 3.038], [5.802, 4.873, 4.557], [2.89, 7.029, 4.557], [7.328, 10.013, 4.557], [1.364, 1.888, 4.557], [4.192, 3.996, 4.557], [4.5, 7.906, 4.557], [1.58, 3.888, 4.557], [7.111, 8.013, 4.557], [4.309, 0.045, 4.557], [4.382, 11.857, 4.557], [4.353, 10.828, 6.085], [4.341, 1.066, 6.091], [2.985, 4.086, 6.102], [5.703, 7.814, 6.083], [2.747, 9.944, 6.058], [5.936, 1.962, 6.032], [5.929, 9.827, 6.073], [2.768, 2.07, 6.061], [2.844, 6.013, 6.094], [5.848, 5.896, 6.096], [1.349, 1.936, 7.508], [7.34, 10.001, 7.54], [1.568, 3.894, 7.569], [4.389, 11.902, 7.571], [7.13, 8.018, 7.611], [4.506, 7.864, 7.607], [4.181, 4.047, 7.628], [4.308, 0.018, 7.603], [5.81, 4.89, 7.658], [2.893, 6.978, 7.668], [5.906, 1.939, 8.989], [2.795, 2.062, 9.061], [5.867, 9.888, 9.078], [2.802, 9.982, 9.09], [5.707, 7.835, 9.137], [4.354, 11.006, 9.176], [4.336, 1.026, 9.175], [5.807, 5.927, 9.206], [2.81, 5.946, 9.21], [3.08, 4.043, 9.24], [3.634, 8.775, 9.873], [1.351, 1.923, 10.38], [4.153, 8.108, 10.394], [7.246, 10.054, 10.441], [7.098, 8.118, 10.503], [1.533, 3.782, 10.544], [4.348, 3.857, 10.652], [7.208, 11.879, 10.657], [1.479, 0.125, 10.676], [5.846, 4.908, 10.786], [2.679, 6.872, 10.829], [4.082, 5.963, 12.774], [7.003, 5.982, 12.781], [4.143, 3.034, 12.791], [7.194, 9.265, 12.839], [4.29, 8.876, 12.836], [4.027, 0.181, 12.806], [4.019, 11.662, 12.851], [5.523, 7.096, 12.844], [2.946, 10.215, 12.626], [2.768, 1.636, 12.809], [1.283, 2.731, 12.885], [5.661, 10.225, 12.815], [2.629, 4.837, 12.973], [6.01, 1.284, 13.02], [3.07, 7.54, 13.131], [5.664, 3.873, 13.133], [4.124, 2.614, 14.42], [3.956, 0.157, 14.458], [4.162, 9.418, 14.528], [5.62, 7.45, 14.844], [2.681, 4.48, 14.822], [5.584, 4.466, 14.84], [2.711, 7.501, 14.857], [5.624, 10.44, 14.9], [5.58, 1.461, 14.884], [2.719, 10.447, 14.952], [2.666, 1.488, 14.924], [7.052, 8.528, 14.997], [7.043, 5.496, 15.053], [4.18, 5.647, 15.078], [1.231, 2.996, 16.863], [4.129, 3.014, 16.895], [4.158, 5.977, 16.866], [4.172, 8.941, 16.916], [1.253, 0.028, 16.908], [7.067, 5.97, 16.847], [7.057, 8.941, 16.906], [4.147, 0.04, 16.932], [2.721, 1.214, 16.744], [5.626, 1.112, 16.714], [5.597, 4.089, 16.99], [5.638, 7.121, 16.69], [5.619, 10.138, 16.712], [2.668, 4.117, 16.701], [2.701, 7.205, 16.996], [2.739, 10.109, 16.73], [2.693, 4.5, 18.911], [5.602, 4.499, 18.918], [5.63, 7.427, 18.927], [5.595, 10.447, 18.916], [2.674, 1.542, 18.908], [2.712, 7.437, 18.905], [2.691, 10.44, 18.904], [5.592, 1.548, 18.899], [4.143, 2.603, 19.013], [1.258, 2.664, 18.806], [7.071, 5.572, 19.121], [7.048, 8.618, 18.882], [7.086, 11.578, 18.946], [4.125, 5.659, 18.905], [4.219, 8.555, 18.724], [4.135, 11.567, 18.844], [4.16, 5.955, 20.964], [7.074, 5.968, 20.987], [7.064, 8.926, 20.905], [4.142, 0.032, 20.879], [4.131, 2.994, 20.936], [4.168, 8.914, 20.91], [1.236, 0.01, 20.883], [1.231, 2.98, 20.952], [5.554, 4.122, 20.886], [2.732, 4.154, 21.116], [2.748, 7.179, 20.826], [2.83, 10.104, 21.069], [5.61, 1.108, 21.166], [5.634, 7.107, 20.88], [5.557, 10.071, 20.847], [2.705, 1.135, 21.064]]}}, {"contact_face": "(110)", "contact_strains_percent": [0.1, -3.3], "area_angstrom2": 69.1, "formula": "H56Ga60O90Pd53", "electron_barrier_eV": 1.3, "hole_barrier_eV": 2.88, "interface_energy_J_per_m2": 1.57, "rough_electron_barriers_at_the_semiconductors_upper_and_lower_faces_from_the_field_in_its_middle_eV": [1.22, 1.38], "k_mesh": [6, 2, 1], "largest_force_eV_per_angstrom": 0.089, "relaxation_settled": true, "thickest_mixed_layer_angstrom": 0.0, "contact_atoms": 109, "contact_atoms_over_3.6_angstrom_from_the_semiconductors": 75, "structure_from_the_learned_potential": {"lattice_angstrom": [[5.808, 0.0, 0.0], [2.884, 11.902, 0.0], [-2.248, -4.856, 37.612]], "species": ["H", "H", "H", "H", "H", "Pd", "Pd", "Pd", "Pd", "Pd", "Pd", "H", "H", "Pd", "H", "Pd", "H", "Pd", "Pd", "H", "Pd", "Pd", "H", "H", "H", "H", "H", "H", "H", "H", "Pd", "Pd", "Pd", "Pd", "Pd", "O", "Ga", "O", "O", "O", "O", "Ga", "O", "Ga", "Ga", "Ga", "Ga", "Ga", "O", "Ga", "O", "O", "O", "O", "O", "O", "O", "O", "Ga", "O", "O", "Ga", "O", "Ga", "Ga", "Ga", "Ga", "Ga", "Ga", "O", "O", "O", "O", "O", "O", "Ga", "Ga", "Ga", "Ga", "O", "O", "O", "O", "O", "O", "Ga", "Ga", "Ga", "Ga", "O", "O", "O", "O", "O", "O", "Ga", "Ga", "Ga", "Ga", "O", "O", "O", "O", "O", "O", "Ga", "Ga", "Ga", "Ga", "O", "O", "O", "O", "O", "O", "Ga", "Ga", "Ga", "Ga", "O", "O", "O", "O", "O", "O", "Ga", "Ga", "Ga", "Ga", "O", "O", "O", "O", "O", "O", "Ga", "Ga", "Ga", "Ga", "O", "O", "O", "O", "O", "O", "Ga", "Ga", "Ga", "Ga", "O", "O", "O", "O", "O", "O", "Ga", "Ga", "Ga", "O", "O", "O", "O", "O", "Ga", "O", "O", "O", "Ga", "O", "O", "Ga", "O", "Ga", "O", "Ga", "Ga", "Ga", "O", "Ga", "O", "O", "O", "O", "O", "Ga", "H", "H", "H", "Pd", "Pd", "H", "Pd", "Pd", "H", "H", "Pd", "Pd", "H", "H", "H", "H", "Pd", "H", "H", "Pd", "Pd", "Pd", "Pd", "Pd", "H", "H", "H", "H", "H", "Pd", "Pd", "Pd", "Pd", "Pd", "Pd", "H", "H", "H", "Pd", "H", "Pd", "H", "Pd", "H", "Pd", "H", "Pd", "H", "Pd", "H", "Pd", "H", "Pd", "H", "Pd", "H", "Pd", "H", "Pd", "H", "Pd", "H", "Pd", "H", "Pd", "H", "Pd", "H", "Pd", "H", "Pd", "H", "Pd", "H"], "cartesian_positions_angstrom": [[3.549, 9.323, -15.921], [3.353, 5.411, -15.774], [3.575, 1.546, -16.017], [6.441, 9.221, -15.844], [0.825, 1.587, -15.693], [6.446, 3.532, -15.9], [3.525, 3.553, -15.933], [3.537, 7.469, -15.607], [6.398, 11.543, -15.606], [3.468, 11.565, -15.611], [6.433, 7.447, -15.436], [6.387, 5.41, -15.431], [5.003, 7.658, -14.385], [2.113, 5.353, -14.304], [5.342, 11.475, -14.104], [5.026, 5.154, -14.149], [8.232, 11.437, -14.093], [1.996, 1.791, -14.159], [4.949, 9.472, -14.014], [2.388, 7.52, -14.034], [4.91, 1.862, -14.111], [7.82, 9.352, -13.827], [2.234, 3.534, -13.73], [4.651, 3.49, -13.381], [0.524, 1.508, -13.094], [6.449, 5.298, -13.013], [3.531, 5.506, -12.98], [3.409, 1.588, -12.977], [3.472, 9.796, -12.882], [6.33, 9.84, -12.867], [3.709, 7.253, -12.828], [3.416, 11.604, -12.764], [6.333, 11.646, -12.757], [3.276, 3.625, -12.406], [6.568, 6.772, -12.299], [1.562, 3.687, -10.824], [5.925, 4.939, -10.793], [1.489, 0.11, -10.736], [7.258, 11.825, -10.717], [4.312, 7.95, -10.61], [4.375, 3.985, -10.604], [2.742, 7.05, -10.605], [7.048, 8.186, -10.583], [1.392, 1.898, -10.376], [7.244, 10.032, -10.371], [4.297, 10.94, -9.224], [4.357, 0.982, -9.21], [5.564, 7.837, -9.193], [5.869, 5.913, -9.185], [3.143, 4.052, -9.147], [2.848, 2.079, -9.132], [2.782, 5.943, -9.15], [5.816, 9.87, -9.099], [5.912, 1.948, -9.038], [2.748, 9.973, -9.043], [4.291, 0.032, -7.616], [4.378, 11.892, -7.623], [1.604, 3.865, -7.647], [5.848, 4.89, -7.644], [7.093, 8.03, -7.624], [4.475, 7.86, -7.609], [2.848, 7.017, -7.612], [4.229, 4.021, -7.587], [7.319, 10.002, -7.515], [1.339, 1.909, -7.509], [4.345, 10.842, -6.096], [4.336, 1.068, -6.086], [2.998, 4.078, -6.071], [5.696, 7.817, -6.083], [2.746, 9.941, -6.062], [5.931, 1.975, -6.051], [5.916, 9.834, -6.087], [2.763, 2.071, -6.086], [2.836, 5.997, -6.088], [5.864, 5.894, -6.099], [5.802, 4.873, -4.557], [2.89, 7.029, -4.557], [7.328, 10.013, -4.557], [1.364, 1.888, -4.557], [4.192, 3.996, -4.557], [4.5, 7.906, -4.557], [1.58, 3.888, -4.557], [7.111, 8.013, -4.557], [4.309, 0.045, -4.557], [4.382, 11.857, -4.557], [4.339, 10.824, -3.038], [4.352, 1.078, -3.038], [2.982, 4.062, -3.038], [5.709, 7.839, -3.038], [2.729, 9.947, -3.038], [5.962, 1.955, -3.038], [5.926, 9.839, -3.038], [2.766, 2.062, -3.038], [2.847, 5.996, -3.038], [5.844, 5.906, -3.038], [5.802, 4.873, -1.519], [2.89, 7.029, -1.519], [7.328, 10.013, -1.519], [1.364, 1.888, -1.519], [4.192, 3.996, -1.519], [4.5, 7.906, -1.519], [1.58, 3.888, -1.519], [7.111, 8.013, -1.519], [4.309, 0.045, -1.519], [4.382, 11.857, -1.519], [4.339, 10.824, 0.0], [4.352, 1.078, 0.0], [2.982, 4.062, 0.0], [5.709, 7.839, 0.0], [2.729, 9.947, 0.0], [5.962, 1.955, 0.0], [5.926, 9.839, 0.0], [2.766, 2.062, 0.0], [2.847, 5.996, 0.0], [5.844, 5.906, 0.0], [5.802, 4.873, 1.519], [2.89, 7.029, 1.519], [7.328, 10.013, 1.519], [1.364, 1.888, 1.519], [4.192, 3.996, 1.519], [4.5, 7.906, 1.519], [1.58, 3.888, 1.519], [7.111, 8.013, 1.519], [4.309, 0.045, 1.519], [4.382, 11.857, 1.519], [4.339, 10.824, 3.038], [4.352, 1.078, 3.038], [2.982, 4.062, 3.038], [5.709, 7.839, 3.038], [2.729, 9.947, 3.038], [5.962, 1.955, 3.038], [5.926, 9.839, 3.038], [2.766, 2.062, 3.038], [2.847, 5.996, 3.038], [5.844, 5.906, 3.038], [5.802, 4.873, 4.557], [2.89, 7.029, 4.557], [7.328, 10.013, 4.557], [1.364, 1.888, 4.557], [4.192, 3.996, 4.557], [4.5, 7.906, 4.557], [1.58, 3.888, 4.557], [7.111, 8.013, 4.557], [4.309, 0.045, 4.557], [4.382, 11.857, 4.557], [4.336, 10.838, 6.088], [4.342, 1.084, 6.063], [2.991, 4.069, 6.066], [5.703, 7.823, 6.079], [2.729, 9.955, 6.082], [5.949, 1.967, 6.075], [5.916, 9.846, 6.084], [2.76, 2.067, 6.094], [2.846, 5.991, 6.08], [5.85, 5.888, 6.111], [7.296, 10.025, 7.547], [1.349, 1.892, 7.559], [2.866, 7.053, 7.571], [4.23, 3.945, 7.585], [7.095, 8.035, 7.601], [1.59, 3.864, 7.63], [4.473, 7.932, 7.591], [4.284, 0.069, 7.6], [5.825, 4.875, 7.655], [4.378, 11.868, 7.629], [2.821, 5.954, 9.07], [2.692, 10.026, 9.099], [3.076, 4.05, 9.101], [5.872, 9.849, 9.114], [5.953, 1.907, 9.131], [4.332, 1.092, 9.122], [5.771, 5.925, 9.176], [5.608, 7.84, 9.165], [2.746, 2.069, 9.19], [4.31, 10.858, 9.183], [7.265, 9.95, 10.493], [1.342, 1.822, 10.562], [1.445, 3.966, 10.559], [2.819, 7.036, 10.541], [7.08, 8.05, 10.536], [4.329, 8.044, 10.581], [4.239, 3.901, 10.627], [4.138, 0.026, 10.639], [4.441, 11.841, 10.739], [5.614, 5.097, 10.847], [3.146, 0.048, 10.828], [2.071, 4.233, 11.257], [5.781, 1.6, 12.481], [4.36, 6.677, 12.416], [7.048, 6.627, 12.42], [2.749, 9.492, 12.44], [4.282, 2.648, 12.608], [4.242, 10.517, 12.657], [5.82, 9.332, 12.686], [2.747, 1.569, 12.734], [7.164, 10.43, 12.907], [1.345, 2.571, 12.919], [2.84, 3.568, 13.02], [5.67, 11.444, 13.025], [1.262, 5.162, 13.163], [4.265, 5.249, 13.244], [2.799, 8.396, 14.074], [4.441, 1.993, 14.152], [4.218, 9.753, 14.156], [5.656, 8.456, 14.233], [2.776, 4.833, 14.212], [5.767, 0.627, 14.275], [5.689, 4.741, 14.231], [2.829, 0.642, 14.352], [7.242, 11.514, 14.578], [2.792, 6.732, 14.691], [7.159, 8.737, 15.193], [1.114, 0.455, 15.787], [1.269, 4.45, 15.371], [4.236, 2.792, 15.778], [4.239, 10.506, 15.861], [1.332, 2.733, 15.799], [4.249, 6.675, 15.852], [7.143, 6.699, 15.863], [7.152, 10.419, 15.935], [4.274, 4.7, 16.002], [4.272, 8.512, 16.256], [4.259, 1.047, 16.339], [2.81, 0.743, 17.278], [2.444, 6.584, 17.394], [5.735, 0.734, 17.25], [5.7, 6.592, 16.987], [5.673, 4.694, 17.326], [5.579, 10.574, 17.472], [5.68, 8.546, 17.459], [2.756, 2.577, 16.95], [2.788, 4.697, 17.336], [2.804, 10.433, 17.161], [2.805, 8.528, 17.487], [6.006, 2.58, 17.291], [4.23, 2.758, 18.881], [4.402, 8.375, 18.896], [1.305, 2.781, 18.865], [7.202, 8.69, 18.677], [7.132, 6.504, 18.981], [4.19, 0.574, 19.173], [7.148, 10.636, 18.816], [4.216, 4.623, 18.582], [4.221, 6.504, 19.021], [1.351, 0.525, 19.159], [4.242, 10.668, 18.76], [1.334, 4.656, 18.546], [5.645, 4.605, 20.62], [5.618, 10.43, 20.625], [2.765, 4.59, 20.591], [2.558, 10.426, 20.346], [2.72, 8.565, 20.375], [5.653, 2.69, 20.074], [5.668, 0.776, 20.308], [5.966, 6.523, 20.455], [5.613, 8.566, 20.353], [2.797, 2.644, 20.047], [2.767, 0.782, 20.339], [3.106, 6.499, 20.47]]}, "structure_relaxed_in_r2scan": {"lattice_angstrom": [[5.808, 0.0, 0.0], [2.884, 11.902, 0.0], [-2.195, -4.837, 37.584]], "species": ["H", "H", "H", "H", "H", "Pd", "Pd", "Pd", "Pd", "Pd", "Pd", "H", "H", "Pd", "H", "Pd", "H", "Pd", "Pd", "H", "Pd", "Pd", "H", "H", "H", "H", "H", "H", "H", "H", "Pd", "Pd", "Pd", "Pd", "Pd", "O", "Ga", "O", "O", "O", "O", "Ga", "O", "Ga", "Ga", "Ga", "Ga", "Ga", "O", "Ga", "O", "O", "O", "O", "O", "O", "O", "O", "Ga", "O", "O", "Ga", "O", "Ga", "Ga", "Ga", "Ga", "Ga", "Ga", "O", "O", "O", "O", "O", "O", "Ga", "Ga", "Ga", "Ga", "O", "O", "O", "O", "O", "O", "Ga", "Ga", "Ga", "Ga", "O", "O", "O", "O", "O", "O", "Ga", "Ga", "Ga", "Ga", "O", "O", "O", "O", "O", "O", "Ga", "Ga", "Ga", "Ga", "O", "O", "O", "O", "O", "O", "Ga", "Ga", "Ga", "Ga", "O", "O", "O", "O", "O", "O", "Ga", "Ga", "Ga", "Ga", "O", "O", "O", "O", "O", "O", "Ga", "Ga", "Ga", "Ga", "O", "O", "O", "O", "O", "O", "Ga", "Ga", "Ga", "Ga", "O", "O", "O", "O", "O", "O", "Ga", "Ga", "Ga", "O", "O", "O", "O", "O", "Ga", "O", "O", "O", "Ga", "O", "O", "Ga", "O", "Ga", "O", "Ga", "Ga", "Ga", "O", "Ga", "O", "O", "O", "O", "O", "Ga", "H", "H", "H", "Pd", "Pd", "H", "Pd", "Pd", "H", "H", "Pd", "Pd", "H", "H", "H", "H", "Pd", "H", "H", "Pd", "Pd", "Pd", "Pd", "Pd", "H", "H", "H", "H", "H", "Pd", "Pd", "Pd", "Pd", "Pd", "Pd", "H", "H", "H", "Pd", "H", "Pd", "H", "Pd", "H", "Pd", "H", "Pd", "H", "Pd", "H", "Pd", "H", "Pd", "H", "Pd", "H", "Pd", "H", "Pd", "H", "Pd", "H", "Pd", "H", "Pd", "H", "Pd", "H", "Pd", "H", "Pd", "H", "Pd", "H"], "cartesian_positions_angstrom": [[3.528, 9.447, -15.995], [3.353, 5.453, -15.707], [3.509, 1.556, -16.034], [6.436, 9.195, -15.867], [0.601, 1.701, -15.47], [6.464, 3.522, -15.865], [3.532, 3.522, -15.84], [3.535, 7.48, -15.591], [6.4, 11.482, -15.642], [3.479, 11.464, -15.637], [6.439, 7.44, -15.438], [6.44, 5.411, -15.41], [5.014, 7.683, -14.412], [2.131, 5.373, -14.261], [5.335, 11.495, -14.11], [5.039, 5.175, -14.136], [8.235, 11.403, -14.072], [2.036, 1.717, -14.208], [5.004, 9.474, -14.019], [2.459, 7.551, -14.039], [4.978, 1.813, -14.115], [7.87, 9.358, -13.89], [2.287, 3.482, -13.779], [4.724, 3.482, -13.431], [0.613, 1.484, -13.106], [6.468, 5.301, -13.027], [3.554, 5.535, -13.014], [3.469, 1.644, -12.984], [3.54, 9.69, -12.924], [6.395, 9.788, -12.929], [3.763, 7.28, -12.803], [3.469, 11.567, -12.79], [6.391, 11.632, -12.797], [3.324, 3.539, -12.457], [6.596, 6.776, -12.28], [1.598, 3.69, -10.786], [5.941, 4.934, -10.793], [1.454, 0.109, -10.727], [7.212, 11.816, -10.704], [4.272, 8.028, -10.551], [4.394, 3.967, -10.618], [2.74, 7.069, -10.611], [7.024, 8.191, -10.568], [1.391, 1.896, -10.371], [7.234, 10.032, -10.359], [4.295, 10.939, -9.22], [4.354, 0.981, -9.207], [5.548, 7.845, -9.19], [5.856, 5.926, -9.184], [3.144, 4.049, -9.194], [2.838, 2.07, -9.104], [2.783, 5.943, -9.154], [5.821, 9.879, -9.054], [5.909, 1.944, -9.026], [2.738, 9.988, -9.026], [4.289, 0.033, -7.607], [4.374, 11.896, -7.616], [1.591, 3.872, -7.617], [5.837, 4.898, -7.65], [7.093, 8.025, -7.594], [4.47, 7.856, -7.589], [2.846, 7.003, -7.617], [4.214, 4.034, -7.599], [7.312, 10.003, -7.515], [1.341, 1.916, -7.514], [4.342, 10.846, -6.103], [4.338, 1.067, -6.092], [2.993, 4.076, -6.092], [5.698, 7.818, -6.092], [2.74, 9.955, -6.051], [5.936, 1.963, -6.04], [5.915, 9.839, -6.066], [2.762, 2.068, -6.07], [2.832, 5.994, -6.079], [5.854, 5.893, -6.091], [5.802, 4.873, -4.557], [2.89, 7.029, -4.557], [7.328, 10.013, -4.557], [1.364, 1.888, -4.557], [4.192, 3.996, -4.557], [4.5, 7.906, -4.557], [1.58, 3.888, -4.557], [7.111, 8.013, -4.557], [4.309, 0.045, -4.557], [4.382, 11.857, -4.557], [4.339, 10.824, -3.038], [4.352, 1.078, -3.038], [2.982, 4.062, -3.038], [5.709, 7.839, -3.038], [2.729, 9.947, -3.038], [5.962, 1.955, -3.038], [5.926, 9.839, -3.038], [2.766, 2.062, -3.038], [2.847, 5.996, -3.038], [5.844, 5.906, -3.038], [5.802, 4.873, -1.519], [2.89, 7.029, -1.519], [7.328, 10.013, -1.519], [1.364, 1.888, -1.519], [4.192, 3.996, -1.519], [4.5, 7.906, -1.519], [1.58, 3.888, -1.519], [7.111, 8.013, -1.519], [4.309, 0.045, -1.519], [4.382, 11.857, -1.519], [4.339, 10.824, 0.0], [4.352, 1.078, 0.0], [2.982, 4.062, 0.0], [5.709, 7.839, 0.0], [2.729, 9.947, 0.0], [5.962, 1.955, 0.0], [5.926, 9.839, 0.0], [2.766, 2.062, 0.0], [2.847, 5.996, 0.0], [5.844, 5.906, 0.0], [5.802, 4.873, 1.519], [2.89, 7.029, 1.519], [7.328, 10.013, 1.519], [1.364, 1.888, 1.519], [4.192, 3.996, 1.519], [4.5, 7.906, 1.519], [1.58, 3.888, 1.519], [7.111, 8.013, 1.519], [4.309, 0.045, 1.519], [4.382, 11.857, 1.519], [4.339, 10.824, 3.038], [4.352, 1.078, 3.038], [2.982, 4.062, 3.038], [5.709, 7.839, 3.038], [2.729, 9.947, 3.038], [5.962, 1.955, 3.038], [5.926, 9.839, 3.038], [2.766, 2.062, 3.038], [2.847, 5.996, 3.038], [5.844, 5.906, 3.038], [5.802, 4.873, 4.557], [2.89, 7.029, 4.557], [7.328, 10.013, 4.557], [1.364, 1.888, 4.557], [4.192, 3.996, 4.557], [4.5, 7.906, 4.557], [1.58, 3.888, 4.557], [7.111, 8.013, 4.557], [4.309, 0.045, 4.557], [4.382, 11.857, 4.557], [4.334, 10.843, 6.098], [4.344, 1.081, 6.07], [2.984, 4.062, 6.078], [5.704, 7.828, 6.089], [2.722, 9.969, 6.074], [5.955, 1.951, 6.069], [5.915, 9.853, 6.07], [2.757, 2.06, 6.076], [2.843, 5.985, 6.066], [5.843, 5.89, 6.098], [7.292, 10.023, 7.557], [1.348, 1.895, 7.575], [2.862, 7.04, 7.57], [4.221, 3.951, 7.579], [7.096, 8.032, 7.571], [1.583, 3.867, 7.604], [4.47, 7.919, 7.579], [4.283, 0.068, 7.598], [5.818, 4.878, 7.648], [4.371, 11.871, 7.628], [2.815, 5.947, 9.056], [2.691, 10.028, 9.092], [3.077, 4.047, 9.117], [5.871, 9.85, 9.096], [5.943, 1.91, 9.128], [4.319, 1.096, 9.124], [5.762, 5.925, 9.155], [5.594, 7.839, 9.169], [2.73, 2.069, 9.169], [4.309, 10.865, 9.193], [7.27, 9.936, 10.502], [1.316, 1.828, 10.586], [1.459, 3.975, 10.535], [2.795, 7.019, 10.546], [7.06, 8.04, 10.506], [4.314, 8.024, 10.564], [4.243, 3.896, 10.625], [4.129, 0.022, 10.624], [4.424, 11.853, 10.742], [5.614, 5.099, 10.837], [3.147, 0.052, 10.842], [2.052, 4.225, 11.267], [5.838, 1.543, 12.585], [4.34, 6.654, 12.399], [7.036, 6.606, 12.419], [2.704, 9.476, 12.445], [4.283, 2.61, 12.666], [4.229, 10.487, 12.674], [5.814, 9.352, 12.675], [2.741, 1.596, 12.77], [7.154, 10.45, 12.901], [1.345, 2.624, 12.942], [2.873, 3.57, 13.096], [5.628, 11.453, 13.036], [1.304, 5.139, 13.189], [4.253, 5.249, 13.259], [2.755, 8.369, 14.069], [4.41, 1.854, 14.182], [4.181, 9.631, 14.128], [5.622, 8.43, 14.199], [2.785, 4.87, 14.239], [5.793, 0.605, 14.269], [5.685, 4.803, 14.256], [2.837, 0.64, 14.347], [7.255, 11.517, 14.572], [2.787, 6.755, 14.805], [7.098, 8.496, 15.171], [1.194, 0.452, 15.848], [1.306, 4.42, 15.314], [4.252, 2.783, 15.768], [4.246, 10.472, 15.814], [1.32, 2.728, 15.819], [4.265, 6.692, 15.923], [7.149, 6.73, 15.939], [7.102, 10.374, 15.891], [4.45, 4.749, 15.689], [4.294, 8.503, 16.287], [4.25, 1.076, 16.41], [2.775, 0.711, 17.251], [2.491, 6.532, 17.546], [5.733, 0.681, 17.22], [5.675, 6.631, 17.143], [5.691, 4.663, 17.329], [5.655, 10.669, 17.631], [5.683, 8.568, 17.502], [2.782, 2.649, 16.862], [2.79, 4.664, 17.362], [2.778, 10.371, 16.856], [2.806, 8.568, 17.494], [5.955, 2.538, 17.299], [4.256, 2.687, 18.85], [4.31, 8.417, 19.025], [1.318, 2.7, 18.854], [7.185, 8.683, 18.646], [7.153, 6.52, 18.972], [4.235, 0.642, 19.209], [7.136, 10.663, 18.823], [4.252, 4.595, 18.509], [4.23, 6.519, 18.998], [1.367, 0.563, 19.218], [4.229, 10.68, 18.813], [1.341, 4.633, 18.49], [5.675, 4.579, 20.531], [5.654, 10.493, 20.693], [2.801, 4.559, 20.516], [2.658, 10.5, 20.192], [2.784, 8.592, 20.337], [5.691, 2.735, 20.046], [5.693, 0.747, 20.349], [5.912, 6.575, 20.556], [5.67, 8.581, 20.367], [2.802, 2.668, 19.984], [2.794, 0.772, 20.378], [3.065, 6.544, 20.462]]}}], "notes_on_the_results": {"notes": ["in cell 1 one or more of the contact's atoms have at least four O neighbours, as in their oxide, which the mixed layer's thickness can miss; the barrier is that of this reacted interface", "the valence edge is the highest level on the k-mesh, without spin–orbit coupling, so the gap and the hole barrier may be a little over this method's converged values"]}, "run_times": ["structure search with the learned potential PET-MAD, 2 runs (259 to 262 atoms): 1,173 to 1,239 s each on 16 vCPUs (AMD EPYC).", "r²SCAN relaxation, 2 runs (259 to 262 atoms): 672 to 934 s each on 16 vCPUs (Intel Xeon).", "r²SCAN single point (262 atoms): 2,952 s on 16 vCPUs (Intel Xeon).", "r²SCAN single point (259 atoms): 645 s on 16 vCPUs (Intel Xeon)."]}